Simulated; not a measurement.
{"formula": "ZnO", "space_group": "Pm-3n", "property": "electric field gradients and quadrupole couplings", "method": {"name": "r²SCAN", "program": "dft", "known_error": "In our tests on 74 crystals, 83 quadrupole couplings of various elements lay typically 10% from the measured ones, and within 25% four times in five, though small ones can be far off."}, "notes": ["The gradients are for atoms at rest. Vzz is the tensor's principal value of largest size. A coupling is the size of eQVzz/h, for the isotope's tabulated quadrupole moment Q (Stone, IAEA, INDC(NDS)-0833, 2021).", "The remaining notes are on the crystal's structure and ground state.", "The gap of an oxide of Zn, Cd, In or tetravalent Sn in r²SCAN is often half the real one."], "caution": "The crystal's structure or ground state is in some doubt; see the notes after the results.", "structure": {"cell": {"a": 5.58}, "sites": [["Zn", "6c", 0.25, 0, 0.5], ["O", "6d", 0.25, 0.5, 0]], "relaxed_in": "r²SCAN", "starting_structure": "a calculated one from the Open Quantum Materials Database"}, "values": {"sites": {"Zn": {"Vzz_1e21_V_per_m2": -5.26, "asymmetry": 0.0, "Vzz_axis": "along ⟨100⟩", "isotope": "67Zn", "quadrupole_coupling_size_MHz": 15.5, "highest_NQR_line_MHz": 4.65}, "O": {"Vzz_1e21_V_per_m2": 0.94, "asymmetry": 0.0, "isotope": "17O", "quadrupole_coupling_size_MHz": 0.581, "highest_NQR_line_MHz": 0.174}}}, "measured": ["Measured on ZnO (P63mc): quadrupole coupling 2.406 MHz (for Zn, for ⁶⁷Zn, at 296 K, by nuclear magnetic resonance, on a single crystal)."], "ground_state": {"method": "r²SCAN", "program": "dft", "energy_above_hull_meV_per_atom": 102, "magnetic_order": "none"}, "notes_on_the_results": {"notes": ["Among the atoms of Zn, Vzz lies along 3 different directions.", "The remaining notes are on the crystal's structure and ground state.", "The crystal lies 102 meV per atom above another structure of this formula, a measured one (COD 2300450) in space group P6_3mc."]}, "run_times": {"this_property": ["r²SCAN single point with electric field gradients (12 atoms, 256 k-points): 10 s on 4 vCPUs (Intel Xeon)."]}}